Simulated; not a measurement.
{"formula": "Cd4TeSe3", "space_group": "R3m", "property": "surface energy and band edges", "of": {"face": "(1 1 -2 3)", "terminations": ["Te, with Cd at 0.17 Å beneath it as cut", "Cd, with Se at 0.13 Å, Cd at 0.53 Å, Se at 0.65 Å, Cd at 1.05 Å and Se at 1.18 Å beneath it as cut"]}, "method": {"name": "r²SCAN+rVV10 on a slab", "program": "dft"}, "notes": ["The cut breaks 5.4 Cd–Se (2.66 to 2.67 Å) and 2.7 Cd–Te (2.77 to 2.82 Å) bonds per nm², for the two new faces together.", "The slab's two sides differ, so its energy and stress are their means, and any pair of numbers is in the order of the terminations.", "The slab is bare and stoichiometric. A learned potential (PET-OMat) chose its cut.", "The values leave out spin–orbit coupling.", "The remaining notes are on the crystal's structure and ground state.", "The ground state's two gaps alone don't show whether spin–orbit coupling has inverted the bands.", "With spin–orbit coupling a gap in r²SCAN+rVV10 is usually too narrow, unless the bands are inverted, so it needn't be nearer the real one than the gap without."], "caution": "Some of these results are doubtful; see the notes after them.", "values": {"mean_surface_energy_J_per_m2": null, "ionisation_energy_eV": null, "electron_affinity_eV": null}, "structure": {"cell": {"a": 4.388, "c": 42.991}, "sites": [["Cd", "3a", 0, 0, 0], ["Cd", "3a", 0, 0, 0.2419], ["Cd", "3a", 0, 0, 0.4943], ["Cd", "3a", 0, 0, 0.747], ["Te", "3a", 0, 0, 0.3074], ["Se", "3a", 0, 0, 0.0612], ["Se", "3a", 0, 0, 0.5559], ["Se", "3a", 0, 0, 0.8085]], "relaxed_in": "r²SCAN+rVV10", "starting_structure": "a calculated one from the Alexandria database", "slab": {"atoms": 64, "thickness_A": 17.3, "surface_cell": {"a": 7.6, "b": 14.55, "gamma": 95.0}}}, "ground_state": {"method": "r²SCAN+rVV10", "program": "dft", "energy_above_hull_meV_per_atom": 14, "magnetic_order": "none"}, "notes_on_the_results": {"notes": ["As cut, the slab has an electric field inside, from a polar cut or from charge that passes between its sides, and it wasn't relaxed. Another termination of this face needn't have one. Such a field tilts a slab's levels, and makes its energy depend on its thickness. So its figures are unreliable, and none is given as a value.", "The remaining notes are on the crystal's structure and ground state.", "Another structure of this formula, one from the Materials Project in space group Pmm2, lies 6 meV per atom below the crystal.", "In r²SCAN+rVV10, a gap as narrow as this crystal's is often half the real one, or less."], "on_the_method": {"known_error": "None applies, since it gives no value."}}, "run_times": {"this_property": ["The learned potential PET-OMat, first guess at the structure, which DFT may not use (8 atoms): 12 s on 4 vCPUs (Intel Xeon).", "The learned potential PET-OMat, screening and relaxations of candidate slabs, 4 runs (at most 128 atoms): from 43 s (1 face) to 3.4 min (13 faces) on 16 vCPUs (AMD EPYC), summing to 7.0 min.", "r²SCAN+rVV10 relaxation in a fixed cell, 4 runs (6 k-points, cell with vacuum): from 57 s (40 atoms, 4 steps) to 2.1 min (64 atoms, 4 steps) on 16 vCPUs (AMD EPYC), summing to 6.2 min.", "r²SCAN+rVV10 single point, 20 runs: from 18 s (8 atoms, 224 k-points) to 15 min (64 atoms, 32 k-points, cell with vacuum) on 16 vCPUs, summing to 58 min.", "r²SCAN+rVV10 single point, 3 runs: from 31 s (8 atoms, 128 k-points) to 81 s (16 atoms, 63 k-points) on 4 vCPUs (AMD EPYC), summing to 2.5 min.", "r²SCAN+rVV10 single point with band energies, 2 runs (64 atoms, cell with vacuum): 4.6 min (8 k-points, bands at 17 k-points) and 4.8 min (14 k-points, bands at 15 k-points) on 16 vCPUs (AMD EPYC).", "r²SCAN+rVV10 single point with band energies (8 atoms, 100 k-points, bands at 1 k-point): 12 s on 4 vCPUs (AMD EPYC).", "HSE06 single point (8 atoms, 100 k-points): 27 s on 16 vCPUs (AMD EPYC).", "HSE06 single point (40 atoms, 6 k-points, cell with vacuum): 29 min on 32 vCPUs (AMD EPYC).", "HSE06 single point (40 atoms, 4 k-points, cell with vacuum): 51 min on 16 vCPUs (AMD EPYC).", "Together these used 51 vCPU-hours.", "These runs were for 6 cuts of its faces together."]}}